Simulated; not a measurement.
{"formula": "Na2CuGaF7", "space_group": "C2/c", "property": "effective masses", "method": {"name": "r²SCAN without spin–orbit coupling or phonons, as the bare bands' conductivity masses, averaged over each edge's carriers at 300 K", "program": "The DFT code and BoltzTraP2 26.3.1"}, "notes": ["A carrier's mass is the harmonic mean over directions.", "The distance to the next band is the least at one k-point, among the states within 0.1 eV of the edge.", "The moments are held in their order, which a real crystal may have lost at 300 K. Another order, even of nearly the same energy, can halve or double a heavy mass.", "Values are capped at 50 mₑ. A heavier mass is only rough, and the interpolation's noise can make it far too light.", "Coordinates of k are in the reciprocal axes of the conventional cell.", "The remaining notes are on the crystal's structure and ground state.", "r²SCAN can choose the wrong magnetic order, or give one to a crystal that really has none."], "caution": "Some of these results are doubtful; see the notes after them.", "values": {"electron_mass_mₑ": 18, "electron_masses_by_direction_mₑ": {"along a": 10, "along b": 14, "normal to the ab plane": "over 50"}, "electron_density_of_states_mass_mₑ": 13, "effective_density_of_conduction_states_at_300_K_per_cm3": 1.1e+21, "conduction_bottom_at": "zone-boundary point k = (0.5, 0.5, 0)", "distance_to_the_next_conduction_band_of_its_spin_eV": 0.0, "hole_mass_mₑ": 31, "hole_masses_by_direction_mₑ": {"at 2° from a": 22, "along b": 25, "at 2° from the normal to the ab plane": "over 50"}, "hole_density_of_states_mass_mₑ": 10, "effective_density_of_valence_states_at_300_K_per_cm3": 8.3e+20, "valence_top_at": "Γ", "distance_to_the_next_valence_band_of_its_spin_eV": 0.09}, "structure": {"cell": {"a": 12.257, "b": 7.284, "c": 12.824, "beta": 109.76}, "sites": [["Na", "4a", 0, 0, 0], ["Na", "4e", 0, 0.2256, 0.25], ["Na", "8f", 0.2492, 0.4607, 0.256], ["Cu", "4b", 0, 0.5, 0], ["Cu", "4c", 0.25, 0.25, 0], ["Ga", "4d", 0.25, 0.25, 0.5], ["Ga", "4e", 0, 0.7542, 0.25], ["F", "8f", 0.045, 0.0558, 0.673], ["F", "8f", 0.0527, 0.4346, 0.6788], ["F", "8f", 0.0899, 0.3139, 0.4605], ["F", "8f", 0.1229, 0.3254, 0.0454], ["F", "8f", 0.1579, 0.2384, 0.8467], ["F", "8f", 0.2038, 0.023, 0.5387], ["F", "8f", 0.2103, 0.1903, 0.3462]], "relaxed_in": "r²SCAN", "starting_structure": "a calculated one from the Materials Project"}, "ground_state": {"method": "r²SCAN", "program": "dft", "energy_above_hull_meV_per_atom": 10, "magnetic_order": "antiferromagnetic"}, "notes_on_the_results": {"notes": ["Electrons, whose edge lies at the zone-boundary point k = (0.5, 0.5, 0): 10.5 mₑ along a, 14.0 along b and 910 normal to the ab plane, with a harmonic mean of 17.9. Their density-of-states mass, with all bands and valleys, is 12.7 mₑ. At the edge's own wavevector, the next band of its spin lies 0.11 eV higher. Among the states within 0.1 eV of the edge, that vertical distance falls to zero.", "Holes, whose edge lies at Γ: 22.0 mₑ at 2° from a, 24.7 along b and 95 at 2° from the normal to the ab plane, with a harmonic mean of 31.1. Their density-of-states mass, with all bands and valleys, is 10.3 mₑ. At the edge's own wavevector, the next band of its spin lies 0.17 eV lower. Among the states within 0.1 eV of the edge, that vertical distance falls to about 0.09 eV.", "The gap of these bands, 1.21 eV, is well under HSE06's, 4.66, but HSE06 can overstate the gaps of such compounds, so either may be the nearer.", "The remaining notes are on the crystal's structure and ground state.", "Without a U, the gap in r²SCAN of a compound with moments on an open d shell can be several times too narrow."], "on_the_method": {"known_error": "We have no test on magnets or on bands as narrow as its electrons' and holes', whose masses depend strongly on the functional, and whose real carriers often hop as small polarons."}}, "run_times": {"this_property": ["r²SCAN single point with band energies, 4 runs (44 atoms, 72 k-points, spin-polarised): from 83 s (bands at 56 k-points) to 5.3 min (bands at 320 k-points) on 16 vCPUs (AMD EPYC), summing to 15 min.", "BoltzTraP2, band interpolation and Boltzmann transport (44 atoms, 8 bands, 305 irreducible k-points): 7 s on 4 vCPUs (Intel Xeon).", "Together these used 4.0 vCPU-hours."]}}